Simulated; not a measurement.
{"formula": "NaSi3BO8", "space_group": "P-1", "property": "the elastic constants, and the bulk, shear and Young's moduli, in a hybrid", "method": {"name": "small strains in a hybrid, starting from the crystal as relaxed in r²SCANh", "program": "dft", "run_in": "r²SCANh", "as_run": ["The DFT code strained the relaxed crystal in r²SCANh. Its stresses are corrected for a coarse k-mesh by runs of r²SCAN."], "by_quantity": ["bulk modulus: r²SCANh, Hill's mean"], "in_general": "The crystal is strained slightly along each independent direction, in the hybrid that relaxed it and its own magnetic order. Each cell's atoms are relaxed on a coarse k-mesh, and r²SCAN's change of stress on a fine one corrects for that, except in a magnetic or correlated insulator, or where a strain nearly closes r²SCAN's gap. The moduli are Hill's means at 0 K. The DFT code relaxes the crystal and each strained cell's atoms, and gives the stresses. Our own scripts combine them and fit the constants."}, "notes": ["The DFT code strained the relaxed crystal in r²SCANh. Its stresses are corrected for a coarse k-mesh by runs of r²SCAN."], "structure": {"cell": {"a": 6.803, "b": 7.18, "c": 7.426, "alpha": 115.38, "beta": 100.66, "gamma": 107.05}, "sites": [["Na", "2i", 0.1321, 0.2628, 0.248], ["Si", "2i", 0.2096, 0.8161, 0.1964], ["Si", "2i", 0.3191, 0.8028, 0.6009], ["Si", "2i", 0.354, 0.547, 0.8191], ["B", "2i", 0.2216, 0.173, 0.8524], ["O", "2i", 0.0035, 0.1431, 0.8722], ["O", "2i", 0.2035, 0.7091, 0.3495], ["O", "2i", 0.212, 0.9428, 0.7494], ["O", "2i", 0.2352, 0.6507, 0.9821], ["O", "2i", 0.2724, 0.2803, 0.7307], ["O", "2i", 0.2748, 0.5713, 0.6103], ["O", "2i", 0.3828, 0.3104, 0.0735], ["O", "2i", 0.4183, 0.0615, 0.3254]], "relaxed_in": "r²SCANh", "starting_structure": "a measured one from the Crystallography Open Database"}, "values": {"bulk_modulus_in_GPa": 77, "shear_modulus_in_GPa": 51, "Young's_modulus_in_GPa": 126}, "notes_on_the_results": {"notes": ["Elastic constants in GPa (atoms relaxed under strains of about 1%, x along a and y in the plane of a and b): C₁₁ = 233, C₁₂ = 13.4, C₁₃ = 51.4, C₂₂ = 177, C₂₃ = 45.9, C₃₃ = 121, C₄₄ = 61.2, C₅₅ = 41.2, C₆₆ = 40.3, C₁₄ = 0.4, C₁₅ = 15.0, C₁₆ = 8.1, C₂₄ = −34.3, C₂₅ = 6.2, C₂₆ = −13.0, C₃₄ = −21.9, C₃₅ = 6.6, C₃₆ = 6.0, C₄₅ = 0.0, C₄₆ = 7.8, C₅₆ = −4.3.", "A polycrystal, by Hill's mean: bulk modulus 77.4 GPa, shear modulus 51.5 GPa, Young's modulus 126 GPa, Poisson's ratio 0.23.", "Held at r²SCANh's lattice and not its own, and with its atoms relaxed, r²SCAN gives a bulk modulus of 78.4 GPa and a shear modulus of 50.8 GPa."]}, "run_times": {"this_calculation": ["r²SCAN relaxation in a fixed cell for the elastic constants, 13 runs (26 atoms, 64 k-points): from 13 s to 55 s (both of those: 5 steps) on 16 vCPUs, summing to 5.3 min.", "r²SCANh relaxation in a fixed cell for the elastic constants, 12 runs (26 atoms, 18 k-points): from 12 s (2 steps) to 35 s (3 steps) on 16 vCPUs, summing to 4.4 min.", "r²SCAN single point for the elastic constants, 12 runs (26 atoms, 18 k-points): 5 to 6 s each on 4 vCPUs (AMD EPYC), summing to 69 s.", "r²SCAN single point for the elastic constants, 12 runs (26 atoms, 64 k-points): 5 to 16 s each on 16 vCPUs, summing to 2.0 min.", "Together these used 3.2 vCPU-hours."]}}